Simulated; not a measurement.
{"formula": "Mg15ZnO16", "space_group": "P4/mmm", "property": "large polarons", "method": {"name": "r²SCAN, by Fröhlich's model and Feynman's solution of it, from the band masses, the Born charges and the vibrations at Γ", "program": "dft", "known_error": "In our tests on six simple semiconductors and halides, the electrons' coupling lay within 20% of the value that follows from measurements in five (listed by Devreese, arXiv:cond-mat/0004497) and was half of it in CuCl (whose measured phonon we took from memory), and holes, edges of d or f bands and compounds of Pb, Bi or Po weren't tested."}, "notes": ["Masses are in electron masses, at the polar phonons' energy from each band edge, and α is the Fröhlich coupling. The model leaves out short-range forces, which can trap a carrier whatever its α.", "The remaining notes are on the crystal's structure and ground state.", "The gap in r²SCAN is typically 20 to 30% too narrow, by our tests."], "values": {"electron_frohlich_coupling": 1.75, "electron_polaron_binding_meV": 155, "electron_polaron_mass_m_e": 0.52, "hole_frohlich_coupling": 5.67, "hole_polaron_binding_meV": null, "hole_polaron_mass_m_e": null, "mean_longitudinal_polar_phonon_meV": 87}, "structure": {"cell": {"a": 5.952, "c": 8.418}, "sites": [["Mg", "1a", 0, 0, 0], ["Mg", "1b", 0, 0, 0.5], ["Mg", "1c", 0.5, 0.5, 0], ["Mg", "2e", 0, 0.5, 0.5], ["Mg", "2f", 0, 0.5, 0], ["Mg", "8r", 0.25, 0.25, 0.2501], ["Zn", "1d", 0.5, 0.5, 0.5], ["O", "2g", 0, 0, 0.2497], ["O", "2h", 0.5, 0.5, 0.2471], ["O", "4i", 0, 0.5, 0.2504], ["O", "4j", 0.2499, 0.2499, 0], ["O", "4k", 0.2473, 0.2473, 0.5]], "relaxed_in": "r²SCAN", "starting_structure": "a guess, made by putting other elements into another crystal's structure, and relaxing or resizing it with learned potentials"}, "ground_state": {"method": "r²SCAN", "program": "dft", "energy_above_hull_meV_per_atom": 6, "magnetic_order": "none"}, "notes_on_the_results": {"notes": ["ε∞ is 3.08 and ε₀ is 10.3, and 1/ε∞ − 1/ε₀, as a mean over directions, is 0.227. The longitudinal polar modes that screen most lie at about 88 meV.", "Electrons: the conductivity mass is 0.38, and α uses ⟨√m⟩² = 0.38. Summed over the polar modes, α is 1.75, and with a mean phonon of 87 meV the length √(ħ/2mω) is 10.8 Å. The polaron is bound by 155 meV, and its mass is 0.52.", "Holes: the conductivity mass is 2.9, and α uses ⟨√m⟩² = 3.9. Summed over the polar modes, α is 5.67, and with a mean phonon of 87 meV the length √(ħ/2mω) is 3.3 Å. The polaron is bound by 544 meV, and its mass is 56. With the band's anisotropy, the coupling is taken to add to the polaron's mass as α = 7.35 would in a round band. By direction and band, the masses run from about 1.9 to 31 or more, so one mass stands for them only roughly. The polaron's binding and mass count as no value, since so strongly coupled a carrier may well trap itself and hop, which a large polaron's model doesn't describe."]}, "run_times": {"this_property": ["r²SCAN DFPT Γ-point phonons, permittivity and Born charges with their ground state (32 atoms, 36 k-points, further k-points of its own for the field's response): 62 s on 16 vCPUs (AMD EPYC).", "r²SCAN single point with band energies, 2 runs (32 atoms, 36 k-points, bands at 49 k-points): 6 to 8 s each on 16 vCPUs (AMD EPYC).", "r²SCAN single point with band energies, 2 runs (32 atoms, 36 k-points): 15 s (bands at 18 k-points) and 16 s (bands at 12 k-points) on 4 vCPUs (AMD EPYC).", "Together these used 22 vCPU-minutes."]}}